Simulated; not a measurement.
{"formula": "Sc2Si2O7", "space_group": "C2/m", "property": "point defect", "of": {"defect": "Sc on Si's site"}, "method": {"name": "HSE06 supercell at one k-point, with the atoms held where r²SCAN left them after a search in PBEsol, and corrected for its size", "program": "VASP 6.6.1, with our DFT code for the band gap and the permittivities, and pydefect 0.10.1 for the correction", "known_error": "This sort of defect wasn't checked systematically, but donors' levels deeper than 0.1 eV were 0.3 eV from measured ones on average, and anion vacancies' 0.5 eV."}, "notes": ["Charges from +1 to −1 were calculated, in a supercell of 88 atoms whose images lie 10.2 Å apart. There, at one mean-value k-point, away from Γ, VASP relaxed eight defect structures with PBEsol, and then, with r²SCAN, the best at each charge that the defect held. A relaxation stops, often at its first step in the second functional, once it is predicted to gain under 4 meV more in the first or 8 meV in the second, and that gain is counted. One that runs out of steps may have up to 50 meV left. The size correction (after Kumagai and Oba) uses a static permittivity of 8.6 to 11.3 by axis.", "Where Sc has a partly filled d or f shell, its levels are less sure, since its structures and spins are r²SCAN's, and a hybrid too can misplace such a shell.", "This Sc has no valence electron left to give once the defect's charge is −1, so at +1 the further holes are on the host's atoms, some of which may have formed a new bond. Only the nearest neighbours are listed, so longer bonds may be left out.", "The remaining notes are on the crystal's structure and ground state.", "The gap in r²SCAN is typically 20 to 30% too narrow, by our tests."], "caution": "Some of these results are doubtful; see the notes after them.", "values": {"host_band_gap_eV": 6.39, "stable_charges": [1, 0, -1], "transition_levels": [{"charges": "+1/0", "above_valence_band_eV": 0.43, "below_conduction_band_eV": 5.96}, {"charges": "0/-1", "above_valence_band_eV": 1.11, "below_conduction_band_eV": 5.28}]}, "structure": {"cell": {"a": 6.514, "b": 8.5, "c": 4.688, "beta": 102.81}, "sites": [["Sc", "4g", 0, 0.3097, 0], ["Si", "4i", 0.2239, 0, 0.408], ["O", "2c", 0, 0, 0.5], ["O", "4i", 0.3939, 0, 0.7204], ["O", "8j", 0.2359, 0.1575, 0.2131]], "relaxed_in": "r²SCAN", "starting_structure": "a measured one from the Crystallography Open Database"}, "ground_state": {"method": "r²SCAN", "program": "our DFT code", "energy_above_hull_meV_per_atom": 0, "magnetic_order": "none"}, "notes_on_the_results": {"notes": ["VASP then ran HSE06 on three of the defect's structures and on the perfect cell, with the atoms held. Those are the states that were stable in r²SCAN or might become so, and the hybrid hasn't tested any other charge. The valence-band top is the perfect cell's highest level, moved by r²SCAN's step from its k-point to the true top, and the gap of 6.4 eV is HSE06's by our DFT code.", "As the Fermi level rises through the gap, the defect's charge goes from +1 to 0, then −1. (+1/0) lies 0.43 eV above the valence-band top and 5.96 eV below the conduction-band bottom. (0/−1) lies 1.11 eV above the valence-band top and 5.28 eV below the conduction-band bottom.", "Counting from the valence-band top, the study from r²SCAN's energies, in the same gap, has (+1/0) at 0.18 eV; (0/−1) at 1.27 eV.", "At a charge of −1, it has 5 O at 1.93 to 2.32 Å, where Si had 4 O at 1.63 Å. At a charge of 0, with one unpaired electron and 63% of the atoms' spin on one O, it has 5 O at 1.92 to 2.26 Å, where Si had 4 O at 1.63 Å. At a charge of +1, it has 5 O at 1.88 to 2.09 Å, where Si had 4 O at 1.63 Å, and lies 0.5 Å off the site, and one O atom has moved 0.9 Å off its site.", "At a charge of +1, HSE06 leaves a force of 0.9 eV/Å, net of any in the perfect cell, on an atom, so that state might gain up to some tenths of an eV by relaxing.", "In the study in r²SCAN, the last hole at a charge of +1 is bound hardly more deeply, if at all, than one that traps itself in the perfect crystal, which gains 0.85 eV with its self-interaction avoided. So it may belong or pass to the host, and that charge may not be stable. HSE06 often makes so wide a gap too narrow, by a few tenths of an eV or, in the widest, by over 2 eV, so levels may lie further from one edge or both than is given, and one just inside the true gap may be missed."]}, "run_times": {"this_property": ["Our DFT code, r²SCAN single point (11 atoms, 80 k-points): 6 s on 4 vCPUs (AMD EPYC).", "Our DFT code, HSE06 single point with band energies (11 atoms, 48 k-points, bands at 2 k-points): 16 s on 16 vCPUs (AMD EPYC).", "Our DFT code, r²SCAN single point with band energies (11 atoms, 144 k-points, bands at 4 k-points): 8 s on 4 vCPUs (AMD EPYC).", "Our DFT code, r²SCAN DFPT Γ-point phonons, permittivity and Born charges with their ground state (11 atoms, 80 k-points, further k-points of its own for the field's response): 67 s on 16 vCPUs (Intel Xeon).", "pydefect, finite-size charge corrections, 9 runs: 2 to 3 s each on 4 vCPUs (AMD EPYC), summing to 22 s.", "Its runs, timed or not, include those on the perfect crystal, and the semilocal search for the defect's structures."]}}